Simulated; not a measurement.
{"formula": "K2SbF6", "space_group": "P4_2/mnm", "property": "refractive index and optical absorption", "method": {"name": "r²SCAN by independent particles, moved to HSE06's gap, without excitons, local fields, phonons or spin–orbit coupling", "program": "dft", "known_error": "We have no test on magnets, and in our tests on 54 other crystals with direct gaps over 1.2 eV, it missed the refractive index measured below the gap by 3% on average."}, "notes": ["The onsets share the error of HSE06's gap. We have no test on such magnets, and in our tests on 44 magnetic insulators of 3d metals HSE06 missed the measured gap by 0.7 eV on average.", "The remaining notes are on the crystal's structure and ground state.", "r²SCAN can choose the wrong magnetic order, or give one to a crystal that really has none."], "caution": "Some of these results are doubtful; see the notes after them.", "structure": {"cell": {"a": 5.586, "c": 11.382}, "sites": [["K", "4e", 0, 0, 0.3365], ["Sb", "2a", 0, 0, 0], ["F", "4f", 0.2582, 0.2582, 0], ["F", "8j", 0.3253, 0.3253, 0.3676]], "relaxed_in": "r²SCAN", "starting_structure": "a guess, made by putting other elements into a known structure and scaling its cell"}, "values": {"refractive_index_at_long_wavelengths": 1.49, "electronic_permittivity": 2.22, "refractive_index_at_589_nm": 1.39, "refractive_index_at_589_nm_by_polarisation": {"across c": 1.38, "along c": 1.41}, "birefringence_at_long_wavelengths": 0.015, "birefringence_at_589_nm": 0.047, "abbe_number": null, "onset_of_direct_absorption_at_1_per_μm_eV": 1.65, "onset_above_band_gap_eV": 0.17, "onset_of_direct_absorption_at_10_per_μm_eV": 1.69, "direct_absorption_at_589_nm_per_μm": 0, "efficiency_of_an_ideal_solar_cell_0.5_μm_thick_by_direct_absorption_percent": 4.8}, "ground_state": {"method": "r²SCAN", "program": "dft", "energy_above_hull_meV_per_atom": 113, "magnetic_order": "antiferromagnetic", "kind_of_order_is_decided_in_this_method": false}, "notes_on_the_results": {"notes": ["Every transition is moved up by 0.91 eV, which makes the least direct gap 1.55 eV, as in HSE06. The band gap in HSE06 is 1.48 eV, and without phonons nothing is absorbed between the two.", "The transition across r²SCAN's least direct gap is forbidden or nearly so: its Kane energy 2|p|²/m is under 0.01 eV. No transition at that point up to 3.0 eV higher has a mean Kane energy of 1 eV.", "The polarisations' onsets lie close together: their spread, from where one reaches 1 per μm to where all do, is 0.02 eV.", "Up to 9 eV, the mean ε₂, smoothed by 0.1 eV, has peaks of 1.2 at 1.7 eV, 1.8 at 5.5 eV, 2.4 at 6.5 eV and 2.6 at 8.6 eV.", "The mean index rises by 0.1873 from 656 to 486 nm, for an Abbe number of 2.1, which doesn't count, since the crystal absorbs at or near those wavelengths.", "Sunlight (AM1.5G) offers 29.8 mA/cm² above the band gap of 1.48 eV, of which a film 500 nm thick on a mirror, with no reflection at its front, absorbs 4.7 by direct transitions. With only the radiative loss of a perfect absorber with that gap, a film's efficiency would be 4.8%. That is as uncertain as the absorption near the edge.", "The shift exceeds the gap that it corrects, so the strength of the absorption near the edge is uncertain. Where that absorption is strong, the index is uncertain too, even at long wavelengths. In a magnet one shift for all transitions is crude, and those within an ion's own shell, which colour many such crystals, are missing. If p, d or f levels of Sb form a band edge, spin–orbit coupling mixes them, which can brighten a weak or forbidden transition, though not one that parity forbids.", "The order of its spins splits polarisations that the given structure makes alike, so the spread of the onsets is unsure, and the birefringence may owe something to that order.", "The remaining notes are on the crystal's structure and ground state.", "The magnetic order is undecided, since the lowest states are too close to rank with confidence.", "The gap depends on the order: in r²SCAN and on the same k-points, another state, with a net moment of 1.0 μB per formula unit, has a gap that is 0.26 eV narrower.", "Where a spin is spread over several atoms, as here, the gap in r²SCAN was typically about half of HSE06's in our tests.", "By the formula's charges, its Sb has a partly filled s shell, so in the real crystal those ions may split into two valences, and have no moments. In our tests the lowest forms of BaBiO₃, SrBiO₃ and BiO₂ had two Bi sites and no moments."]}, "run_times": {"this_property": ["HSE06 single point with band energies (36 atoms, 18 k-points, bands at 7 k-points, spin-polarised): 72 s on 32 vCPUs (Intel Xeon).", "r²SCAN single point with independent-particle optics (36 atoms, 64 k-points, 287 bands, k·p interpolation between the k-points, spin-polarised): 2.4 min on 16 vCPUs (Intel Xeon).", "r²SCAN single point with independent-particle optics (36 atoms, 64 k-points, 1 k-point for the optics, 50 empty bands, spin-polarised): 67 s on 16 vCPUs (Intel Xeon).", "Together these used 95 vCPU-minutes."]}}